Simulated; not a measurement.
{"formula": "CsScP2SeS6", "space_group": "C2", "property": "orbital make-up of the electronic states", "method": {"name": "r²SCAN+rVV10, with Löwdin's projections of the states", "program": "our DFT code", "known_error": "In our tests on 61 crystals, our DFT code and VASP agreed within 0.05 eV on a centre and 1 point on a share nine times in ten, but another choice of orbitals often changes a share by 10 to 60% of itself, and typically moves a centre by 0.1 eV, or by 0.3 for an early metal's d and 0.7 for a metal's p."}, "notes": ["Our DFT code projects the states on free atoms' orbitals, made orthogonal by Löwdin's method, and our own script averages over energy, so counts and shares are approximate.", "A shell's centre is the mean energy of the middle 80% of its filled states, over all its element's atoms, and its marks are the means around their 10% and 90% points. Its count includes its share of the bonds, so a formally empty shell has one too.", "Energies are from the valence-band top, and states are counted down to −17 eV. A shell may have gaps between its marks, so its centre is a mean and needn't be a level. Weight in a distant band can pull a mark far out, and the centre too.", "The shares of the highest filled and the lowest empty state are means over any states that are degenerate with them. Those within 0.3 eV can differ, since a flatter band nearby can outweigh that state.", "The rest of the states lies in shells that aren't named, such as most elements' outer s, or in no orbital, as between the atoms. Most metals' empty p shells aren't projected on, so their neighbours' counts and shares take in part of that weight.", "The empty d shell of Cs isn't projected on, so the other atoms' shares take in part of that weight.", "The d shell of Sc is wide enough to take in part of the neighbours' states, so its weight in the filled states can be too high.", "These states are calculated without spin–orbit coupling, which would split Cs 5p and Se 4p.", "The remaining notes are on the crystal's structure and ground state.", "The gap in r²SCAN+rVV10 is typically 20 to 30% too narrow, by our tests."], "structure": {"cell": {"a": 8.87, "b": 9.743, "c": 6.793, "beta": 97.7}, "sites": [["Cs", "2a", 0, 0, 0], ["Sc", "2b", 0, 0.6196, 0.5], ["P", "4c", 0.1994, 0.266, 0.5906], ["Se", "2b", 0, 0.1184, 0.5], ["S", "4c", 0.1285, 0.4297, 0.7348], ["S", "4c", 0.1611, 0.6499, 0.2148], ["S", "4c", 0.1988, 0.7973, 0.6542]], "relaxed_in": "r²SCAN+rVV10", "starting_structure": "a calculated one from the Open Quantum Materials Database"}, "values": {"filled_shells": {"Cs 5p": {"electrons_per_atom": 6.0, "centre_eV": -7.26, "lower_mark_eV": -7.5, "upper_mark_eV": -6.9}, "Sc 3d": {"electrons_per_atom": 1.6, "centre_eV": null, "lower_mark_eV": null, "upper_mark_eV": -0.7}, "P 3p": {"electrons_per_atom": 2.8, "centre_eV": null, "lower_mark_eV": null, "upper_mark_eV": -3.9}, "Se 4p": {"electrons_per_atom": 4.3, "centre_eV": -2.35, "lower_mark_eV": -6.5, "upper_mark_eV": -0.3}, "S 3p": {"electrons_per_atom": 4.6, "centre_eV": -2.1, "lower_mark_eV": -5.5, "upper_mark_eV": -0.5}}, "shares_within_0.3_eV_of_the_valence_band_top_percent": {"S 3p": 64, "Se 4p": 32, "Sc 3d": 1, "the rest": 2}, "shares_within_0.3_eV_of_the_conduction_band_bottom_percent": {"Sc 3d": 52, "S 3p": 16, "Se 4p": 8, "P 3p": 2, "the rest": 23}, "shares_of_the_highest_filled_state_percent": {"S 3p": 65, "Se 4p": 32, "Sc 3d": 1, "the rest": 2}, "shares_of_the_lowest_empty_state_percent": {"Sc 3d": 49, "S 3p": 13, "Se 4p": 10, "P 3p": 2, "the rest": 27}}, "ground_state": {"method": "r²SCAN+rVV10", "program": "our DFT code", "energy_above_hull_meV_per_atom": 0, "magnetic_order": "none"}, "notes_on_the_results": {"notes": ["Part of Sc 3d lies far down, among the s bands, which pull its lower mark down to −9.1 eV, and can pull its centre too, which comes out at −2.36 eV, so neither is given as a value.", "Part of P 3p lies far down, among the s bands, which pull its lower mark down to −12.8 eV, and can pull its centre too, which comes out at −7.23 eV, so neither is given as a value.", "The highest energy at which Cs 5p holds most of the states is −6.98 eV, and the next band begins 1.60 eV above that."]}, "run_times": {"this_property": ["Our DFT code, r²SCAN+rVV10 single point with density of states (11 atoms, 4×4×4 k-mesh, 9×9×9 k-mesh for the density of states): 70 s on 16 vCPUs (Intel Xeon)."]}}